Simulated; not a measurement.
{"formula": "C17H11N3O3", "space_group": "P2_1", "property": "relaxed structure and formation energy", "method": {"name": "r²SCAN+rVV10", "program": "dft", "known_error": "On molecular and organic crystals with hydrogen in our tests, none with a Hubbard U, it put 14 formation energies 0.1 eV per atom below their measured enthalpies, and made volumes 5% too small, on average. Its competing phases and elements may have used any of our builds. Put on one zero, their energies agreed within 0.13 meV per atom in nine of ten, but about one magnetic run in fifty ended in another state."}, "notes": ["The hull is built from a list of measured and predicted phases of these elements, in the same method. Most of those were relaxed by a learned potential and then loosely by DFT, which in a few left the potential's cell as it was.", "The formation energy leaves out zero-point energy, which matters with so much hydrogen.", "The cohesive energy is relative to free atoms, and not to free molecules.", "An organic compound can lie far above the hull and still keep, since its bonds change only over high barriers.", "The groups are judged by their atoms' distances, and leave out bonds to metals.", "A label such as C1 counts that element's sites, in the structure's order.", "The formation energy is relative to graphite, H₂ molecules, O₂ molecules and N₂ molecules.", "Our list of phases has no other structure of this formula, so none was compared."], "caution": "Some of these results are doubtful; see the notes after them.", "structure": {"cell": {"a": 3.814, "b": 14.672, "c": 11.284, "beta": 95.02}, "sites": [["C", "2a", -0.0058, 0, 0.3965], ["C", "2a", 0.0397, 0.3152, 0.0945], ["C", "2a", 0.0511, 0.496, 0.482], ["C", "2a", 0.0564, 0.0666, 0.5945], ["C", "2a", 0.1474, 0.0755, 0.3504], ["C", "2a", 0.1741, 0.4063, 0.0665], ["C", "2a", 0.1786, 0.4887, 0.1295], ["C", "2a", 0.2186, 0.1453, 0.549], ["C", "2a", 0.2575, 0.307, 0.9069], ["C", "2a", 0.2676, 0.1479, 0.4252], ["C", "2a", 0.2938, 0.4023, 0.9544], ["C", "2a", 0.3057, 0.5661, 0.0746], ["C", "2a", 0.4195, 0.4786, 0.9], ["C", "2a", 0.4215, 0.5612, 0.9613], ["C", "2a", 0.4474, 0.7923, 0.543], ["C", "2a", 0.4407, 0.2236, 0.3808], ["C", "2a", 0.4825, 0.2854, 0.5768], ["H", "2a", 0.0929, 0.4437, 0.6611], ["H", "2a", 0.1347, 0.2552, 0.749], ["H", "2a", 0.1789, 0.4381, 0.4449], ["H", "2a", 0.1745, 0.0816, 0.2558], ["H", "2a", 0.317, 0.6295, 0.1238], ["H", "2a", 0.3096, 0.8507, 0.5747], ["H", "2a", 0.4377, 0.8397, 0.361], ["H", "2a", 0.5111, 0.2741, 0.8984], ["H", "2a", 0.5163, 0.4738, 0.8128], ["H", "2a", 0.5184, 0.6227, 0.922], ["H", "2a", 0.4883, 0.2265, 0.2878], ["O", "2a", 0.0435, 0.3022, 0.8026], ["O", "2a", 0.1054, 0.7884, 0.8214], ["O", "2a", 0.0971, 0.2584, 0.0024], ["N", "2a", 0.0008, 0.566, 0.2844], ["N", "2a", 0.0801, 0.4886, 0.2461], ["N", "2a", 0.3227, 0.2153, 0.6224]], "relaxed_in": "r²SCAN+rVV10", "before_relaxation": {"source": "a measured one from the Crystallography Open Database", "space_group": "P2_1", "cell": {"a": 3.982, "b": 14.767, "c": 11.444, "beta": 94.16}, "sites": [["C", "2a", 0.0084, 0, 0.4012], ["C", "2a", 0.0408, 0.3143, 0.0992], ["C", "2a", 0.0471, 0.4954, 0.4788], ["C", "2a", 0.0558, 0.0642, 0.596], ["C", "2a", 0.1644, 0.0736, 0.3576], ["C", "2a", 0.1703, 0.4046, 0.069], ["C", "2a", 0.1765, 0.4871, 0.129], ["C", "2a", 0.2198, 0.1419, 0.5525], ["C", "2a", 0.2444, 0.3035, 0.9125], ["C", "2a", 0.2802, 0.1447, 0.4327], ["C", "2a", 0.2803, 0.3988, 0.9575], ["C", "2a", 0.3014, 0.5628, 0.0736], ["C", "2a", 0.4058, 0.4741, 0.903], ["C", "2a", 0.4112, 0.5562, 0.9623], ["C", "2a", 0.4427, 0.7867, 0.5328], ["C", "2a", 0.4525, 0.2205, 0.3908], ["C", "2a", 0.4807, 0.2796, 0.5841], ["H", "2a", 0.0615, 0.4527, 0.6485], ["H", "2a", 0.1204, 0.2639, 0.7662], ["H", "2a", 0.1548, 0.4451, 0.45], ["H", "2a", 0.1948, 0.077, 0.2779], ["H", "2a", 0.3108, 0.6183, 0.1121], ["H", "2a", 0.3217, 0.836, 0.5578], ["H", "2a", 0.4514, 0.8265, 0.3654], ["H", "2a", 0.4659, 0.2778, 0.8999], ["H", "2a", 0.4843, 0.4698, 0.8286], ["H", "2a", 0.4903, 0.6076, 0.9264], ["H", "2a", 0.4935, 0.2248, 0.312], ["O", "2a", 0.0386, 0.2985, 0.8124], ["O", "2a", 0.0931, 0.7892, 0.8173], ["O", "2a", 0.0958, 0.257, 0.0091], ["N", "2a", 0.0107, 0.5644, 0.2835], ["N", "2a", 0.0788, 0.4873, 0.2463], ["N", "2a", 0.3182, 0.2108, 0.6275]]}}, "values": {"formation_energy_eV_per_atom": -0.096, "energy_above_hull_meV_per_atom": 279, "cohesive_energy_eV_per_atom": 5.38, "band_gap_eV": 1.76, "gap_is_direct": false, "least_direct_gap_eV": 1.83, "density_g_per_cm3": 1.61, "volume_Å3_per_atom": 9.25, "magnetic_order": "none", "covalent_groups_of_non_metals_per_formula_unit": {"C17H11N3O3": 1}, "dimensions_of_bonding": 0, "is_polar": true, "nearest_neighbours_Å": {"H–O": 1.0, "C–H": 1.08, "C–O": 1.21, "N–N": 1.26, "C–N": 1.32, "C–C": 1.37}, "neighbours": {"C1, C3, C5, C12, C13, C14, C15 and C16": "1 H at 1.08 Å and 2 C at 1.37 to 1.41 Å (C–C–C 118 to 122°)", "C2": "2 O at 1.21 and 1.36 Å and 1 C at 1.48 Å", "C4, C7 and C8": "2 C at 1.39 to 1.43 Å and 1 N at 1.36 to 1.40 Å", "C6, C10 and C11": "3 C at 1.38 to 1.50 Å", "C9": "1 H at 1.09 Å, 2 O at 1.37 and 1.47 Å and 1 C at 1.50 Å", "C17": "1 H at 1.09 Å, 1 N at 1.32 Å and 1 C at 1.40 Å (N–C–C 124°)", "H1, H3, H4, H5, H6, H7, H8, H9, H10 and H11": "1 C at 1.08 to 1.09 Å", "H2": "1 O at 1.00 Å, facing 1 N at 1.75 Å (O–H···N 156°)", "O1": "1 H at 1.00 Å and 1 C at 1.37 Å", "O2": "1 C at 1.21 Å", "O3": "2 C at 1.36 and 1.47 Å (112° apart)", "N1 and N2": "1 N at 1.26 Å and 1 C at 1.40 Å (N–N–C 114°)", "N3": "2 C at 1.32 and 1.36 Å (118° apart)"}, "lowest_mixture_of_other_formulas": [{"formula": "C", "share_of_atoms": 0.471}, {"formula": "NH4CH2O2N", "space_group": "Ibam", "share_of_atoms": 0.324, "formation_energy_eV_per_atom": -0.731, "structure_is_from": "the Materials Project"}, {"formula": "NH3·H2O", "space_group": "Pbca", "share_of_atoms": 0.206, "formation_energy_eV_per_atom": -0.675}], "energy_above_that_mixture_meV_per_atom": 279}, "measured": ["Measured at an unlisted temperature: a = 3.982 Å, b = 14.767 Å, c = 11.444 Å and β = 94.16° (Lv et al., Chemical science, 2024; COD 1570804). The relaxed volume is 6.3% smaller. In the measured cell, the relaxed fractional coordinates put every atom but H within 0.13 Å of its measured place, and every H within 0.28 Å. A measured place of H is often rough, above all where it was found with X-rays, which hardly see H and put it too near the atom that it is bonded to."], "notes_on_the_results": {"notes": ["DFT reaches this structure both by itself and after a learned potential has taken the relaxation's first steps. No distortion of lower symmetry was looked for, except any that an order of spins or orbitals brings, so the crystal may be unstable against one.", "Its volume ends 6% smaller than in the measured structure from which it began. The calculation leaves out thermal and zero-point expansion.", "The strongest bonds, judged by their lengths, form separate C₁₇H₁₁O₃N₃ groups, and the shortest contact between those is H–N at 1.75 Å. Between atoms other than H it is O–N at 2.70 Å.", "No moments survive from a start with parallel spins.", "The band gap is indirect, from Γ to the zone-boundary point k = (0.5, 0.5, 0). The least direct gap lies at the zone-boundary point k = (0.5, 0, 0). Here k is in the reciprocal axes of the conventional cell.", "In our tests on crystals of molecules, so narrow a gap in r²SCAN+rVV10 was typically 25 to 40% narrower than HSE06's, which may itself be too narrow."]}, "run_times": {"relaxation_and_ground_state": ["The learned potential PET-MAD, first guess at the structure, which DFT may not use (68 atoms): 38 s on 4 vCPUs (Intel Xeon).", "r²SCAN+rVV10 single point, 2 runs (68 atoms, spin-polarised): 24 s (12 k-points) and 28 s (20 k-points) on 16 vCPUs (Intel Xeon).", "r²SCAN+rVV10 relaxation, 5 runs (68 atoms): from 13 s (10 k-points, 5 steps) to 45 s (12 k-points, 14 steps) on 16 vCPUs (AMD EPYC), summing to 2.5 min.", "r²SCAN+rVV10 single point with band energies, 2 runs (68 atoms, 16 k-points): 14 s (bands at 15 k-points) and 28 s (bands at 54 k-points) on 16 vCPUs (AMD EPYC).", "Together these used 68 vCPU-minutes."]}}